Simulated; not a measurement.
{"material": "amorphous Hf₅₀Zr₂₈La₂₂ oxide", "family": "amorphous high-κ oxides", "design": {"base": "Hf", "second": "Zr", "second_percent": 28, "third": "La", "third_percent": 22, "fourth": null, "fourth_percent": 0, "nitrogen": 0}, "nominal_atomic_percent": {"Hf": 17.3, "La": 7.61, "O": 65.4, "Zr": 9.69}, "method": "One cell of this glass, which learned potentials quenched from the melt and DFT then relaxed. One cell's values scatter about the glass's. Springs kept the hot anions from pairing. So fast a quench leaves more disorder than a real glass has, and the composition may really crystallise or unmix. VASP then calculated the cells in r²SCAN+rVV10 at one k-point, without spin. A cell counts as relaxed if no force is over 0.15 eV/Å. A learned potential proposes how the ions follow a strain or a field, and directions in which it slides are pinned. That can leave one cell's modulus a fifth too high. The moduli are Voigt's averages, an upper bound. Neighbours are counted within 1.32 times the cation's usual distance to its three nearest anions, and their means are over the cations. The mean bond length averages each kind of bond's median. The formation energy is from the elements' crystals and molecules, whose runs had their own cutoff and k-meshes, with no correction. The electrons' responses are plain r²SCAN's. The spectrum is of independent electrons on a finer mesh, with the empty bands raised by HSE06's shift. Tauc's line is fitted where α is 30,000 to 200,000 per cm, and no gap is given where it ends well below the cells' lowest transitions. The index is at 633 nm, from ε∞ in a finite field, with that spectrum's dispersion.", "check_against_measurements": {"summary": "Against measurements on dense films and bulk glasses of oxides and oxynitrides, this method's mean error, and its root-mean-square error in a change, were: density 1% low and 5% (45 cases); Young's modulus 18% low and 21% (29 cases); index 1% high and 3% (34 cases); dielectric constant κ 3% low and 37% (76 cases); Tauc gap 13% low and 23% (31 cases, and 1 with no value). Over amorphous materials of all sorts, they were 1% high and 2% for 50 bond lengths, and 1% high and 13% for 53 coordination numbers. No formation energy or thermal conductivity was compared.", "properties": {"density": {"bar": "met", "least_change_taken_as_resolved": "12%"}, "Young's modulus": {"bar": "missed, with an error in a change of 21% (23% among films), against a bar of 11% and 64% for predicting no change", "least_change_taken_as_resolved": "26%"}, "refractive index": {"bar": "missed, with an error in a change of 4.1% among films, against a bar of 3.5% and 19% for predicting no change", "least_change_taken_as_resolved": "7%"}, "dielectric constant κ": {"bar": "missed, with an error in a change of 37% (45% among films), against a bar of 15% and 90% for predicting no change", "least_change_taken_as_resolved": "57%"}, "Tauc gap": {"bar": "missed, with an error in a change of 23%, against a bar of 9% and 39% for predicting no change", "least_change_taken_as_resolved": "26%"}, "mean bond length": {"bar": "missed, with an error in a change of 2.7% among films, against a bar of 2% and 22% for predicting no change", "least_change_taken_as_resolved": "4%"}, "mean coordination number": {"bar": "missed, with an error in a change of 13% (15% among films), against a bar of 10% and 69% for predicting no change", "least_change_taken_as_resolved": "17%"}}}, "atoms_in_the_cell": {"Hf": 18, "La": 8, "O": 68, "Zr": 10}, "density_g_per_cm3": 7.659, "youngs_modulus_gpa": 138.897, "mean_coordination": 6.639, "mean_bond_length_angstrom": 2.217, "formation_energy_ev_per_atom": -3.741, "static_dielectric_constant": 21.28, "refractive_index": 2.113, "tauc_gap_ev": 5.219, "bulk_modulus_gpa": 120.846, "shear_modulus_gpa": 53.077, "electronic_dielectric_constant": 4.328, "hse06_gap_between_levels_at_gamma_ev": 4.999, "failures": [], "structure_from_the_learned_potential": {"cubic_cell_side_angstrom": 11.142, "positions_angstrom": {"Hf": [[10.328, 11.007, 8.769], [6.672, 4.295, 4.877], [2.407, 0.647, 9.185], [0.418, 2.996, 7.875], [2.982, 7.112, 0.801], [7.641, 9.796, 7.504], [3.832, 9.773, 3.12], [1.552, 4.13, 2.059], [7.571, 1.416, 10.033], [6.167, 7.397, 1.641], [0.262, 6.196, 10.197], [2.543, 4.413, 5.66], [5.126, 9.579, 10.266], [4.45, 10.136, 6.502], [6.196, 4.948, 10.605], [7.118, 6.618, 7.146], [8.662, 8.499, 10.23], [7.214, 2.873, 1.812]], "La": [[7.611, 10.6, 1.9], [3.121, 7.16, 8.161], [4.262, 2.105, 3.902], [8.254, 1.193, 5.462], [5.009, 2.71, 7.491], [1.212, 10.856, 5.517], [9.473, 6.01, 1.969], [0.637, 9.751, 1.065]], "O": [[1.363, 2.42, 9.699], [8.365, 8.241, 6.248], [8.463, 10.284, 4.042], [8.223, 3.588, 10.332], [10.563, 4.3, 9.216], [2.307, 5.724, 10.456], [4.673, 4.548, 9.247], [9.546, 6.801, 10.719], [2.553, 3.768, 3.72], [5.515, 9.762, 8.368], [4.549, 7.107, 2.813], [0.112, 4.734, 0.554], [10.023, 8.909, 8.639], [6.01, 2.943, 0.095], [1.825, 6.151, 2.326], [3.91, 2.033, 9.725], [5.199, 7.193, 6.967], [3.747, 8.141, 10.179], [0.706, 3.553, 5.928], [10.802, 1.103, 4.431], [0.808, 10.685, 9.948], [7.885, 7.936, 2.602], [9.33, 10.892, 6.974], [6.161, 2.369, 5.395], [0.704, 0.903, 7.66], [6.778, 6.354, 4.979], [9.26, 5.842, 7.132], [11.06, 4.27, 3.433], [6.767, 8.514, 11.086], [2.797, 9.113, 7.03], [3.526, 10.865, 10.649], [2.019, 9.119, 4.027], [3.584, 0.514, 7.59], [8.264, 1.597, 3.087], [8.59, 1.422, 0.59], [8.651, 3.684, 4.51], [8.207, 10.671, 9.34], [10.954, 8.712, 5.484], [6.042, 3.885, 3.018], [9.48, 9.675, 0.465], [4.834, 8.938, 4.802], [6.058, 0.272, 10.804], [3.052, 3.257, 0.878], [7.251, 5.68, 1.109], [6.483, 10.821, 6.276], [5.882, 1.308, 2.094], [7.016, 4.524, 6.899], [7.257, 2.263, 8.242], [3.426, 0.469, 2.192], [5.474, 9.453, 1.91], [7.234, 5.63, 9.066], [3.306, 2.609, 5.976], [0.715, 6.943, 8.404], [10.747, 8.221, 2.845], [9.102, 3.691, 1.646], [2.801, 6.505, 5.173], [2.785, 8.91, 1.587], [2.207, 4.243, 7.924], [9.81, 1.708, 9.417], [9.597, 6.382, 4.312], [0.261, 2.293, 1.522], [0.496, 6.208, 5.837], [9.678, 3.151, 6.943], [7.496, 8.065, 8.561], [3.575, 11.124, 4.841], [4.878, 6.236, 0.381], [0.992, 7.713, 0.137], [4.668, 4.747, 5.422]], "Zr": [[4.759, 6.898, 4.856], [10.457, 7.521, 7.075], [8.471, 4.04, 8.344], [10.192, 4.722, 5.427], [9.085, 8.445, 4.224], [10.166, 3.014, 11.061], [10.148, 2.428, 3.114], [1.051, 7.4, 4.146], [4.432, 1.339, 0.581], [2.917, 3.845, 9.965]]}}, "structure_relaxed_by_dft": {"cubic_cell_side_angstrom": 11.11, "positions_angstrom": {"Hf": [[10.287, 10.969, 8.757], [6.629, 4.298, 4.871], [2.39, 0.634, 9.159], [0.399, 2.96, 7.855], [2.964, 7.091, 0.816], [7.626, 9.774, 7.5], [3.805, 9.758, 3.11], [1.544, 4.109, 2.054], [7.526, 1.436, 10.013], [6.152, 7.346, 1.637], [0.268, 6.169, 10.169], [2.5, 4.445, 5.651], [5.108, 9.548, 10.291], [4.462, 10.077, 6.505], [6.199, 4.929, 10.561], [7.111, 6.614, 7.124], [8.641, 8.466, 10.207], [7.172, 2.906, 1.834]], "La": [[7.574, 10.585, 1.866], [3.141, 7.116, 8.172], [4.214, 2.12, 3.881], [8.212, 1.202, 5.457], [4.966, 2.721, 7.44], [1.257, 10.826, 5.524], [9.474, 5.982, 1.965], [0.644, 9.74, 1.085]], "O": [[1.335, 2.415, 9.691], [8.361, 8.216, 6.232], [8.412, 10.265, 4.027], [8.184, 3.589, 10.288], [10.53, 4.305, 9.172], [2.309, 5.698, 10.441], [4.67, 4.544, 9.216], [9.529, 6.778, 10.714], [2.553, 3.812, 3.715], [5.501, 9.736, 8.385], [4.517, 7.079, 2.792], [0.121, 4.719, 0.557], [9.982, 8.871, 8.61], [6.004, 2.922, 0.088], [1.763, 6.143, 2.343], [3.893, 2.02, 9.682], [5.208, 7.254, 6.923], [3.72, 8.118, 10.174], [0.704, 3.488, 5.909], [10.789, 1.052, 4.362], [0.805, 10.651, 9.929], [7.869, 7.883, 2.605], [9.31, 10.867, 6.958], [6.117, 2.368, 5.36], [0.713, 0.88, 7.652], [6.785, 6.348, 4.942], [9.227, 5.808, 7.077], [11.034, 4.202, 3.417], [6.762, 8.462, 11.064], [2.793, 9.058, 7.011], [3.511, 10.837, 10.632], [1.999, 9.103, 3.975], [3.549, 0.487, 7.552], [8.219, 1.608, 3.08], [8.587, 1.423, 0.577], [8.588, 3.737, 4.461], [8.188, 10.649, 9.325], [10.963, 8.674, 5.5], [5.958, 3.897, 3.024], [9.442, 9.673, 0.454], [4.838, 8.927, 4.76], [6.048, 0.263, 10.799], [3.05, 3.234, 0.885], [7.224, 5.594, 1.143], [6.465, 10.787, 6.266], [5.849, 1.325, 2.097], [6.959, 4.517, 6.891], [7.236, 2.237, 8.195], [3.384, 0.478, 2.188], [5.426, 9.407, 1.839], [7.237, 5.635, 9.039], [3.255, 2.613, 5.942], [0.736, 6.937, 8.389], [10.704, 8.284, 2.832], [9.086, 3.669, 1.63], [2.79, 6.523, 5.12], [2.781, 8.894, 1.569], [2.2, 4.218, 7.911], [9.781, 1.727, 9.354], [9.774, 6.417, 4.297], [0.285, 2.263, 1.487], [0.567, 6.101, 5.865], [9.638, 3.113, 6.894], [7.472, 8.042, 8.543], [3.58, 11.085, 4.839], [4.879, 6.223, 0.364], [0.99, 7.671, 0.162], [4.632, 4.774, 5.48]], "Zr": [[4.746, 6.894, 4.837], [10.446, 7.479, 7.053], [8.438, 4.018, 8.298], [10.189, 4.67, 5.398], [9.055, 8.445, 4.205], [10.146, 2.998, 11.013], [10.124, 2.376, 3.064], [1.015, 7.358, 4.135], [4.398, 1.342, 0.582], [2.907, 3.826, 9.925]]}}, "run_times": ["melt and quench on the learned potential PET-MAD-S 1.6 (with VASP's single points, to correct its pressure), 6 runs (101 to 104 atoms): 7,630 to 10,573 s each on 4 vCPUs (AMD EPYC).", "r²SCAN+rVV10 relaxation in VASP, 6 runs (101 to 104 atoms): 659 to 5,463 s each on 16 vCPUs (AMD EPYC, Intel Xeon).", "r²SCAN response to a field in VASP, 4 runs (101 to 104 atoms): 3,522 to 4,823 s each on 16 vCPUs (AMD EPYC).", "r²SCAN+rVV10 force constants in VASP, 4 runs (101 to 104 atoms): 883 to 1,764 s each on 16 vCPUs (AMD EPYC, Intel Xeon).", "r²SCAN+rVV10 elastic constants in VASP, 6 runs (101 to 104 atoms): 1,213 to 3,325 s each on 16 vCPUs (AMD EPYC, Intel Xeon).", "HSE06 levels in VASP, 4 runs (101 to 104 atoms): 525 to 743 s each on 16 vCPUs (AMD EPYC, Intel Xeon).", "r²SCAN optical spectrum in VASP, 4 runs (101 to 104 atoms): 1,282 to 2,280 s each on 16 vCPUs (AMD EPYC)."]}